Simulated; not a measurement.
{"formula": "CsBe2AcF8", "space_group": "R-3", "property": "spin–orbit splittings at the band edges", "method": {"name": "r²SCAN with spin–orbit coupling", "program": "dft", "known_error": "In our tests on 11 semiconductors with no atom heavier than tellurium, r²SCAN's split-off energies were typically 5% under the measured ones (in Carrier and Wei, arXiv:cond-mat/0403409), while its gaps are usually too narrow, and its spin splittings have had only one test against measurement (Sakano et al., arXiv:1205.3005)."}, "notes": ["The bands, and so the gap, were made self-consistent with spin–orbit coupling, with no atom moved.", "The crystal has an inversion, which with time reversal keeps every level twofold, so no band's spins are split.", "The remaining notes are on the crystal's structure and ground state.", "The gap of a halide in r²SCAN is typically 25 to 35% too narrow, by our tests."], "structure": {"cell": {"a": 5.167, "c": 26.014}, "sites": [["Cs", "3a", 0, 0, 0], ["Be", "6c", 0, 0, 0.2454], ["Ac", "3b", 0, 0, 0.5], ["F", "6c", 0, 0, 0.3023], ["F", "18f", 0.0309, 0.2942, 0.7786]], "relaxed_in": "r²SCAN", "starting_structure": "a calculated one from the Alexandria database"}, "values": {"r²SCAN_gap_without_the_coupling_eV": 7.31, "r²SCAN_gap_with_the_coupling_eV": 7.25, "valence_top_at": "Γ", "conduction_bottom_at": "Γ", "valence_spin_splitting_meV": 0, "valence_spin_splitting_coefficient_α_eV_Å": 0, "conduction_spin_splitting_meV": 0, "conduction_spin_splitting_coefficient_α_eV_Å": 0}, "ground_state": {"method": "r²SCAN", "program": "dft", "energy_above_hull_meV_per_atom": 74, "magnetic_order": "none"}, "notes_on_the_results": {"notes": ["Without the coupling, neither edge is a threefold level that lies clear of the other bands, so no split-off energy is given."]}, "run_times": {"this_property": ["r²SCAN+SOC single point with band energies (12 atoms, 49 k-points, with a search for the band edges over many further k-points): 76 s on 16 vCPUs (Intel Xeon)."]}}